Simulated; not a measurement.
{"formula": "Ag2MgScF7", "space_group": "Imm2", "property": "effective masses", "method": {"name": "r²SCAN without spin–orbit coupling or phonons, as the bare bands' conductivity masses, averaged over each edge's carriers at 300 K", "program": "The DFT code and BoltzTraP2 26.3.1", "known_error": "We have no test on bands as narrow as its holes', whose masses depend strongly on the functional, and whose real carriers often hop as small polarons, while in our tests the electrons' masses of 12 semiconductors were 8% off HSE06's."}, "notes": ["A carrier's mass is the harmonic mean over directions.", "The distance to the next band is the least at one k-point, among the states within 0.1 eV of the edge.", "A density-of-states mass gives the effective density of states at 300 K, and can lie under the conductivity mass where a band isn't parabolic.", "Coordinates of k are in the reciprocal axes of the conventional cell.", "The remaining notes are on the crystal's structure and ground state.", "r²SCAN puts Cu's and Ag's filled d levels too high, so such a compound's gap is typically 1 to 2 eV too narrow, and can close."], "structure": {"cell": {"a": 7.408, "b": 10.487, "c": 7.779}, "sites": [["Ag", "4c", 0.2431, 0, 0], ["Ag", "4d", 0, 0.2632, 0.2132], ["Mg", "4c", 0.2483, 0, 0.4644], ["Sc", "4d", 0, 0.2482, 0.7166], ["F", "2a", 0, 0, 0.3841], ["F", "2b", 0, 0.5, 0.0402], ["F", "4d", 0, 0.1535, 0.9452], ["F", "4d", 0, 0.349, 0.4921], ["F", "8e", 0.1983, 0.1325, 0.6393], ["F", "8e", 0.1995, 0.3674, 0.7884]], "relaxed_in": "r²SCAN", "starting_structure": "a calculated one from the Materials Cloud three-dimensional crystals database, as copied in the data set Massive Atomic Diversity"}, "values": {"electron_mass_mₑ": 0.62, "electron_masses_by_direction_mₑ": {"along a": 0.6, "along b": 0.62, "along c": 0.63}, "electron_density_of_states_mass_mₑ": 0.61, "effective_density_of_conduction_states_at_300_K_per_cm3": 1.2e+19, "conduction_bottom_at": "Γ", "distance_to_the_next_conduction_band_eV": 2.29, "hole_mass_mₑ": 20, "hole_masses_by_direction_mₑ": {"along c": 13, "along a": 19, "along b": 39}, "hole_density_of_states_mass_mₑ": 15, "effective_density_of_valence_states_at_300_K_per_cm3": 1.5e+21, "valence_top_at": "zone-boundary point k = (0.5, 0, 0.5)", "distance_to_the_next_valence_band_eV": 0.0}, "ground_state": {"method": "r²SCAN", "program": "dft", "energy_above_hull_meV_per_atom": 8, "magnetic_order": "none"}, "run_times": {"this_property": ["r²SCAN single point with band energies, 5 runs (22 atoms, 3×3×3 k-mesh): from 12 s (bands at 38 k-points) to 44 s (bands at 320 k-points) on 16 vCPUs (AMD EPYC), summing to 2.2 min.", "BoltzTraP2, band interpolation and Boltzmann transport (22 atoms, 5 bands, 201 irreducible k-points): 6 s on 4 vCPUs (AMD EPYC).", "Together these used 36 vCPU-minutes."]}}